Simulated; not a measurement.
{"material": "amorphous Ge₁₅Sb₁₃Te₇₂", "nominal_atomic_percent": {"Ge": 15.0, "Sb": 13.0, "Te": 72.0}, "how_its_cells_were_made": "A learned potential (a NEP) cooled 6 melts of about 100 atoms (starting temperature 1200 K) at 0.7 K/ps, under 0.3 GPa, and another, PET-MAD, annealed them. VASP, in r²SCAN+rVV10 without spin, then relaxed each glass's atoms and volume at 0 K. The melts were cooled under a load, which was chosen to bring six trial glasses near their measured densities. So fast a quench leaves more disorder than a real glass has, and the composition may really crystallise or unmix.", "cell": "Number 3 of 6. One cell's values scatter about the glass's.", "atoms_in_the_cell": {"Ge": 15, "Sb": 12, "Te": 70}, "structure": {"method": "A learned potential's quench, last relaxed in r²SCAN+rVV10 by our DFT code.", "cubic_cell_side_angstrom": 15.111, "positions_angstrom": {"Ge": [[3.71, 8.09, 7.21], [10.48, 9.55, 11.27], [14.77, 5.13, 5.0], [11.91, 0.01, 15.01], [4.94, 12.82, 1.31], [2.03, 1.87, 9.14], [8.69, 6.56, 1.46], [2.74, 8.59, 0.17], [1.88, 2.12, 14.26], [13.82, 10.37, 4.06], [12.39, 7.11, 2.87], [7.21, 4.92, 9.68], [6.55, 5.81, 12.97], [7.64, 1.36, 4.26], [9.77, 0.13, 11.54]], "Sb": [[11.71, 13.65, 4.66], [2.39, 12.77, 9.35], [11.75, 3.09, 13.38], [6.58, 5.51, 4.52], [14.44, 1.58, 6.35], [3.59, 1.05, 2.42], [13.15, 0.52, 10.17], [2.61, 6.7, 12.17], [12.92, 7.02, 10.31], [7.0, 13.02, 12.65], [6.29, 11.35, 8.65], [13.15, 11.43, 8.1]], "Te": [[9.23, 2.59, 2.52], [11.15, 5.45, 1.24], [8.75, 1.53, 6.62], [2.96, 12.29, 14.62], [9.97, 13.5, 2.32], [5.12, 11.04, 4.94], [3.88, 9.9, 9.1], [12.44, 12.61, 0.39], [12.75, 3.46, 5.09], [9.44, 10.04, 1.2], [6.19, 7.09, 7.23], [4.27, 2.19, 13.17], [4.28, 13.59, 12.28], [5.26, 2.43, 4.42], [1.94, 6.33, 8.07], [14.18, 12.98, 3.35], [1.0, 3.69, 12.14], [10.33, 11.44, 14.04], [3.35, 5.71, 3.22], [6.0, 7.01, 10.69], [3.67, 13.05, 3.64], [4.61, 14.34, 8.26], [14.8, 3.08, 8.77], [8.77, 13.56, 6.52], [2.24, 3.5, 1.5], [14.59, 11.93, 10.79], [7.14, 4.31, 1.81], [0.27, 10.26, 6.82], [7.64, 3.64, 11.94], [11.44, 13.34, 11.05], [9.42, 5.64, 8.42], [13.73, 5.04, 12.68], [9.47, 0.5, 14.14], [1.13, 12.93, 6.78], [0.89, 6.98, 14.43], [12.39, 1.31, 2.13], [7.41, 10.61, 11.15], [6.39, 10.85, 0.52], [8.97, 4.36, 5.82], [7.53, 9.58, 6.82], [11.53, 9.15, 8.73], [12.29, 9.45, 1.71], [11.57, 7.12, 5.36], [1.85, 10.43, 1.71], [0.95, 8.04, 10.16], [7.66, 13.77, 4.0], [5.6, 3.91, 7.85], [1.52, 14.69, 0.11], [7.38, 15.01, 10.59], [5.84, 0.15, 0.91], [13.65, 0.99, 13.31], [4.71, 7.25, 1.28], [12.32, 0.05, 7.47], [10.16, 6.77, 11.29], [4.48, 4.87, 14.35], [3.22, 9.0, 4.8], [1.89, 3.98, 5.51], [1.31, 15.08, 10.74], [13.49, 3.52, 0.89], [10.87, 2.35, 10.54], [11.5, 10.97, 5.45], [2.87, 0.87, 6.88], [12.73, 8.54, 12.73], [8.06, 7.88, 3.66], [14.93, 6.57, 2.81], [14.06, 7.01, 6.71], [4.06, 3.18, 10.21], [7.91, 7.65, 14.26], [0.05, 9.92, 12.67], [3.82, 9.26, 13.01]]}}, "density": {"method": "The volume that VASP's r²SCAN+rVV10 gave after the learned potential's quench.", "known_error": "It was about 4% under the measured density in 32 chalcogenide glasses and films.", "g_per_cm3": 5.53}, "thermal_conductivity": {"method": "Calculated by the harmonic theory of Allen and Feldman, in r²SCAN+rVV10 without spin, by our plane-wave PAW DFT code. That relaxed the cell's atoms again at its volume, to 0.003 eV/Å, and found its force constants by perturbation theory, at 300 eV and Γ. They were interpolated to 4×4×4 wavevectors, with the long-ranged forces of the Born charges. A mode's diffusivity sums its couplings to the others by the heat flux, and we gave that sum's delta function a Gaussian's standard deviation of 0.27 meV, which is four spacings of the lower half of the modes. The modes have Bose–Einstein statistics, and the structure is frozen at every temperature. Anharmonicity, the long free paths of sound waves, any electrons' heat and a film's interfaces are left out.", "known_error": "It usually reads low, and it failed its check on changes. For about 35 chalcogenide glasses and films at room temperature, it gave a median of about 0.75 of the measured value, and 0.6 to 1.15 for eight in ten. Most bulk selenides read about 0.7, as did Ge₂Sb₂Te₅, the best-measured film, while one laboratory's films and two Te-rich glasses mostly read high. It followed the changes among bulk Ge–Ga–Se glasses, but among like tellurides it did worse than assuming none. Other temperatures are unchecked, and many such glasses soften or crystallise below 600 K.", "at_300_k_w_per_m_k": 0.133, "along_x_y_and_z_at_300_k_w_per_m_k": [0.121, 0.14, 0.138], "by_temperature_w_per_m_k": {"100 K": 0.126, "150 K": 0.13, "200 K": 0.132, "250 K": 0.133, "300 K": 0.133, "400 K": 0.133, "500 K": 0.134, "600 K": 0.134}}, "dielectric_response": {"method": "Perturbation theory in r²SCAN+rVV10 by our DFT code, on one shifted k-point, with the ions' part from the harmonic modes at Γ. One soft mode can dominate that part in a cell.", "known_error": "These weren't checked against measurements, and defect levels in a quenched cell's gap can inflate them. In 99 chalcogenide cells the electronic constant was a median 6% above that of a method in VASP, and the static one 9%. In this cell, the program warned that the k-points may be too few for this response.", "electronic_dielectric_constant": 19.0, "static_dielectric_constant": 49.5, "mean_born_charges_e": {"Ge": 2.19, "Sb": 3.48, "Te": -1.07}}, "run_times": ["r²SCAN+rVV10 relaxation, perturbation theory with a field and Allen–Feldman sums in our DFT code (97 atoms): 3,001 s on 16 vCPUs (AMD EPYC)."]}